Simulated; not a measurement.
{"formula": "Ag2HfF6", "space_group": "P4_2/mnm", "property": "elastic stiffness", "method": {"name": "r²SCAN, from the stresses under small strains with the atoms relaxed, at 0 K", "program": "dft", "known_error": "In our tests of r²SCAN on semiconductors and insulators without moments, the bulk modulus was typically 6% from the measured one (167 crystals), and the shear modulus 4%, mostly too high (57)."}, "notes": ["The values leave out spin–orbit coupling.", "The remaining notes are on the crystal's structure and ground state.", "r²SCAN puts Cu's and Ag's filled d levels too high, so such a compound's gap is typically 1 to 2 eV too narrow, and can close."], "caution": "Some of these results are doubtful; see the notes after them.", "values": {"bulk_modulus_GPa": null, "shear_modulus_GPa": null, "young_modulus_GPa": null, "poisson_ratio": null, "elastically_stable": null, "elastic_constants_GPa": null, "density_g_per_cm3": 5.62}, "structure": {"cell": {"a": 5.301, "c": 10.68}, "sites": [["Ag", "4e", 0, 0, 0.3373], ["Hf", "2a", 0, 0, 0], ["F", "4f", 0.267, 0.267, 0], ["F", "8j", 0.3164, 0.3164, 0.3631]], "relaxed_in": "r²SCAN", "starting_structure": "a calculated one from the Alexandria database"}, "ground_state": {"method": "r²SCAN", "program": "dft", "energy_above_hull_meV_per_atom": 49, "magnetic_order": "none"}, "notes_on_the_results": {"notes": ["A strain of about 1% moves atoms by up to 0.23 Å, too far for the stresses to be taken as linear in it, so there are no reliable elastic constants. The crystal is very soft along that motion, or unstable. Atoms of the site F1, counting that element's sites in the structure's order, move furthest, one of them roughly along [1−10], under the strain ε₂ = −1%, ε₅ = +1.5% (x along a and y in the plane of a and b).", "A linear fit to the stresses all the same gives, in GPa, C₁₁ = 26.3, C₁₂ = 19.9, C₁₃ = 39.3, C₃₃ = 76.6, C₄₄ = 3.1, C₆₆ = 28.8 (atoms relaxed under strains of about 1%, x along a and y in the plane of a and b). Hill's mean of those gives a bulk modulus of 23.4 GPa and a shear modulus of 6.2 GPa. These numbers may be far off, and don't count as results.", "The remaining notes are on the crystal's structure and ground state.", "The crystal lies 49 meV per atom above another structure of this formula, one built by analogy with a form of K₂HfF₆, in space group C2/c."]}, "run_times": {"this_property": ["r²SCAN relaxation in a fixed cell for the elastic constants, 4 runs (18 atoms, 64 k-points): from 15 s (4 steps) to 34 s (10 steps) on 16 vCPUs (AMD EPYC), summing to 89 s."]}}